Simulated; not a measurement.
{"formula": "VCo3Zn2", "space_group": "Cmmm", "property": "magnetocrystalline anisotropy and orbital moments", "method": {"name": "r²SCAN with spin–orbit coupling, in the projected form, by second variation, summed by tetrahedra, without the spins' canting", "program": "dft", "known_error": "On 20 ferromagnetic metals in our tests, given their measured structures and orders, it had the measured easy direction for 16 and the anisotropy constant within a factor of two for 10, but another order can reverse its sign. r²SCAN has no unique form for spins that can tilt. On 60 random magnets with small cells, in the DFT code but with smearing, older PAW data and coarser k-meshes, the spin–orbit part in its multicollinear form, which we trust less, differed from the projected form's by a median of 21%, and had the other sign for 6."}, "notes": ["The anisotropy is for 0 K, and includes the dipolar energy. We haven't tested the orbital moments against measurements.", "The remaining notes are on the crystal's structure and ground state.", "r²SCAN puts the magnetic metals Cr, Fe and Co too low in energy beside many of their compounds, so one that has been made can seem unstable, most of all where that element is among its competing phases.", "r²SCAN can give a metal moments that are too large, or that the real one lacks, and can choose the wrong order."], "values": {"anisotropy_constant_MJ_per_m3": 0.03, "anisotropy_energy_meV_per_magnetic_atom": 0.0043, "easy_axis": "b", "hard_axis": "c", "direction_is_clear_of_the_k_point_error": false, "orbital_moments_μB": {"spins along b": {"Co1": 0.06, "Co2": 0.048}, "spins along a": {"Co1": 0.049, "Co2": 0.055}}}, "structure": {"cell": {"a": 4.086, "b": 12.275, "c": 5.594}, "sites": [["V", "4i", 0, 0.1607, 0], ["Co", "4k", 0, 0, 0.2478], ["Co", "8n", 0, 0.3284, 0.2381], ["Zn", "2b", 0.5, 0, 0], ["Zn", "2c", 0.5, 0, 0.5], ["Zn", "4j", 0, 0.1668, 0.5]], "relaxed_in": "r²SCAN", "starting_structure": "a calculated one from the Alexandria database"}, "ground_state": {"method": "r²SCAN", "program": "dft", "energy_above_hull_meV_per_atom": 34, "magnetic_order": "antiferromagnetic"}, "notes_on_the_results": {"notes": ["In the calculated order, spins are opposed in all of the Co2–Co2 pairs at 2.66 Å and in all of the Co1–Co1 pairs at 2.77 Å. An element's sites are numbered as they come in the structure. The real crystal's pattern can be another.", "Spin–orbit coupling is added to the collinear state by second variation. In r²SCAN the spin moments within atomic spheres are Co1 ±1.23, Co2 ±1.25 μB.", "The easiest direction comes out as b. Spins along a cost 0.0043 meV per magnetic atom more, and along c, the hardest, 0.0911. The barrier between the first two is K = 0.030 MJ/m³, to within about 0.145 from the k-points and how they are summed. K is too near its error, so which direction is easier isn't settled.", "In meV per magnetic atom, the energy along a less that along b is made of +0.0062 from spin–orbit coupling in second variation with smearing, −0.0018 from removing the smearing and −0.0001 from the dipolar fields between the atoms (without a sample's shape). Half the change in each element's spin–orbit energy is V −0.0007, Co +0.0086, Zn −0.0016. That splits what two elements cause together equally between them, and would add up to the first part if second order were exact.", "Orbital moments are means over a site's atoms, projected on orthogonalised (Löwdin) atomic orbitals, in second variation, and positive where parallel to the atom's spin.", "The dipolar part is summed over the spin density of the run without spin–orbit coupling. It leaves out each atom's field on itself, taking an atom to be all the points that lie nearest to it. With touching spheres as the atoms, it would be −0.0002 meV per magnetic atom, in place of −0.0001.", "In its projected form, r²SCAN sees the spin density only along the direction that is being tested, so a tilt of the spins away from that direction has no exchange field. Symmetry lets the spins cant when they lie along some of these directions. The projected form leaves out the energy of that canting, which can exceed the whole anisotropy, and reverse its sign.", "The finest k-mesh has 8,748 points. The directions' energies are summed on it by tetrahedra, which have no smearing but converge more slowly with the k-mesh. The density, the spin and orbital moments and the elements' shares have a Gaussian smearing of 0.1 eV. The PAW data and the cutoff, of 561 eV, are the defaults of the DFT code."]}, "run_times": {"this_property": ["r²SCAN single point (12 atoms, 324 k-points, spin-polarised): 41 s on 8 vCPUs (Intel Xeon).", "NumPy and SciPy, dipolar sum over the spin density: 4 s on 8 vCPUs (Intel Xeon).", "r²SCAN single point with force-theorem magnetic anisotropy, continued from the converged state, 2 runs (12 atoms, 324 k-points, spin-polarised): 6.4 min (2,592-point k-mesh for the non-self-consistent bands) and 17 min (8,748-point k-mesh for the non-self-consistent bands) on 8 vCPUs (Intel Xeon).", "Together these used 3.2 vCPU-hours."]}}